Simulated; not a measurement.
{"formula": "BaTiSe3", "space_group": "P6_3/mmc", "property": "vacancy", "of": {"defect": "Ti vacancy", "charge": 0}, "method": {"name": "r²SCAN+rVV10 supercell, relaxed in a fixed cell", "program": "dft", "known_error": "In 25 pure metals the vacancy's energy was 0.3 eV from the measured one on average and up to 1.1 eV off; no alloy or metallic compound was checked, and of magnetic compounds only two oxides, whose O vacancies were 0.3 and 0.9 eV too high."}, "notes": ["It is in a supercell of 60 atoms that repeats every 12.0 Å.", "In the compound the chemical potential of Ti is at most its element's, and wherever it is lower, the vacancy costs less by as much."], "caution": "Some of these results are doubtful; see the notes after them.", "values": {"formation_energy_with_its_atom_put_in_its_element_eV": 5.84, "the_same_with_no_atom_moved_eV": 6.39, "element_as": "ω-Ti (space group P6/mmm, lower in r²SCAN+rVV10 than its usual form)", "change_of_net_moment_muB": 0.0}, "structure": {"cell": {"a": 7.028, "c": 6.008}, "sites": [["Ba", "2c", "1/3", "2/3", 0.25], ["Ti", "2a", 0, 0, 0], ["Se", "6h", 0.8306, 0.6612, 0.25]], "relaxed_in": "r²SCAN+rVV10", "starting_structure": "a calculated one from the Materials Project"}, "ground_state": {"method": "r²SCAN+rVV10", "program": "dft", "energy_above_hull_meV_per_atom": 5, "magnetic_order": "none"}, "notes_on_the_results": {"notes": ["Another defect let the crystal relax to a form that is 11 meV per atom lower, so the crystal is unstable at 0 K, and these numbers are for the undistorted form.", "Relaxing moves the nearest atoms: 6 Se by 0.05 Å outwards; 2 Ti by 0.26 Å inwards.", "A learned potential (PET-OMat) finds the crystal itself ready to distort, which may be its own error, so DFT started from the undistorted crystal. Other minima weren't looked for, and one may be lower."]}, "run_times": {"this_property": ["The learned potential PET-OMat, relaxations of a supercell with a vacancy (59 atoms, 1 defect position): 31 s on 16 vCPUs (AMD EPYC).", "r²SCAN+rVV10 relaxation in a fixed cell, 2 runs (3×3×3 k-mesh): 40 s (59 atoms, 6 steps) and 44 s (60 atoms, 5 steps) on 16 vCPUs (AMD EPYC).", "r²SCAN+rVV10 single point, 5 runs: from 11 s (10 atoms, 750 k-points) to 66 s (59 atoms, 5×5×5 k-mesh) on 16 vCPUs (AMD EPYC), summing to 3.7 min.", "r²SCAN+rVV10 single point (10 atoms, 162 k-points): 16 s on 4 vCPUs (AMD EPYC).", "Together these used 91 vCPU-minutes.", "Its runs, timed or not, include those on the perfect crystal, but not any shared ones behind its element's energy."]}}